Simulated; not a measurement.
{"formula": "Dy2V2O7", "space_group": "Fd-3m", "property": "relaxed structure and formation energy", "method": {"name": "r²SCAN+U (U = 1 eV on V)", "program": "our DFT code", "known_error": "On oxides and halides with a U in our tests, it missed measured formation enthalpies by 0.03 eV per atom and volumes by 1% on average. Its competing phases and elements may have used any of our builds. Put on one zero, their energies agreed within 0.13 meV per atom in nine of ten, but about one magnetic run in fifty ended in another state."}, "notes": ["The hull is built from a list of measured and predicted phases of these elements, in the same method. Most of those were relaxed by a learned potential and then loosely by DFT, which in a few left the potential's cell as it was.", "The energies of the metals with a U, and of O₂, F₂ and Cl₂, each have a shift that is fitted to measured formation enthalpies.", "A label such as O1 counts that element's sites, in the structure's order.", "The formation energy is relative to hcp Dy (taken without spin, though weak 5d moments would lower that metal by about 20 meV per atom in r²SCAN with 4f frozen), V's fitted energy and O₂'s fitted energy.", "Dy is calculated as trivalent, with its 4f electrons held in the core, so their moment and levels are left out. Its PAW file is pslibrary's, regenerated with an added f projector that was set by agreement with VASP.", "Holding 4f in the core leaves false steps in formation energy from one lanthanide to the next. In our tests against measurement, and relative to La₂O₃, the sesquioxides in plain r²SCAN are bound too weakly by 0.4 eV for each Pr, 0.25 for Nd and 0.1 for Sm, and too strongly by up to 0.1 for Tb to Er and 0.2 for Tm. Gd's and Lu's, with 4f in the valence, are 0.15 and 0.2 too weak on that scale. The steps are smaller in alloys. The energy above the hull mostly cancels these steps. A frozen 4f shell overstates the lanthanides' contraction. In our r²SCAN tests against measured cells, insulators' volumes were typically 2% too large with Pr or Nd and 1 to 2% too small with Dy to Tm, against 0.5% too large with Y, La or Lu.", "In our tests on six oxides and oxyhalides of Ti or V with one d electron, the gap in r²SCAN with a U was 0.1 to 0.7 eV too narrow in three, but about 0.8 too wide in the three whose measured gaps are only 0.1 to 0.2 eV.", "r²SCAN+U can choose the wrong magnetic order, or give one to a crystal that really has none.", "A U can give moments to a compound with one d electron that really has none, as it does the metal SrVO₃, and VO₂, whose ions really pair."], "caution": "Some of these results are doubtful; see the notes after them.", "values": {"formation_energy_eV_per_atom": -3.232, "energy_above_hull_meV_per_atom": 46, "band_gap_eV": 0.48, "gap_is_direct": false, "least_direct_gap_eV": 0.69, "density_g_per_cm3": 7.17, "volume_Å3_per_atom": 11.34, "magnetic_order_without_4f_moments": "ferromagnetic", "kind_of_order_is_decided_in_this_method": true, "net_moment_without_4f_moments_μB_per_formula_unit": 2.0, "dimensions_of_bonding": 3, "is_polar": false, "nearest_neighbours_Å": {"V–O": 1.94, "Dy–O": 2.16}, "neighbours": {"Dy": "8 O (2 at 2.16 and 6 at 2.45 Å, the nearest two 180° apart)", "V": "6 O at 1.94 Å [VO₆ octahedron, angles 83 to 97°]", "O1": "4 Dy at 2.16 Å", "O2": "2 V at 1.94 Å (131° apart) and 2 Dy at 2.45 Å"}, "shortest_distances_of_other_pairs_Å": {"Dy–Dy": 3.53, "Dy–V": 3.53, "V–V": 3.53}, "lowest_mixture_of_other_formulas": [{"formula": "DyVO4", "space_group": "I4_1/amd", "share_of_atoms": 0.545, "formation_energy_eV_per_atom": -3.245, "structure_is_from": "the Materials Project"}, {"formula": "DyVO3", "space_group": "Pnma", "share_of_atoms": 0.455, "formation_energy_eV_per_atom": -3.318, "structure_is_from": "the Materials Project"}], "energy_above_that_mixture_meV_per_atom": 46}, "structure": {"origin_choice": 2, "cell": {"a": 9.994}, "sites": [["Dy", "16c", 0, 0, 0], ["V", "16d", 0.5, 0.5, 0.5], ["O", "8a", 0.125, 0.125, 0.125], ["O", "48f", 0.4197, 0.125, 0.125]], "relaxed_in": "r²SCAN+U (U = 1 eV on V)", "before_relaxation": {"source": "a calculated one from the Materials Project", "space_group": "Fd-3m", "origin_choice": 2, "cell": {"a": 10.002}, "sites": [["Dy", "16c", 0, 0, 0], ["V", "16d", 0.5, 0.5, 0.5], ["O", "8a", 0.125, 0.125, 0.125], ["O", "48f", 0.4198, 0.125, 0.125]]}}, "notes_on_the_results": {"notes": ["A learned potential took the relaxation's first steps, and DFT finished it. Its relaxation looked for no distortion of lower symmetry, except any that an order of spins or orbitals brings. A separate calculation of its harmonic phonons, in the same method, gave an imaginary mode. That may mean that the crystal would distort at 0 K, but in a metal or a magnet it can also be only an error of that calculation. These values are for the structure as given.", "Through its 8 O, Dy shares edges with 6 Dy and 6 V. Through its 6 O, V shares edges with 6 Dy, and corners with 6 V (V–O–V 131°).", "Learned potentials relaxed some other structures of this formula and put them higher, and DFT didn't calculate them, so one may still be lower. The nearest is in space group C2/m, and is estimated to lie about 45 meV per atom higher.", "The relaxed crystal is itself among the listed phases, one from the Materials Project, and the Materials Project or the COD lists a sample in its space group.", "Occupations of the d shells' natural orbitals, out of 1 for each spin, with U = 1 eV on V: V, majority 0.98, 0.36 × 2, 0.19 × 2 and minority 0.30 × 2, 0.15 × 2, 0.10.", "The electrons with a U may settle in several states, and this is the lowest that a search found in this cell.", "The band gap is indirect, from W to Γ. Both edges of the gap belong to the majority spin. The least direct gap within one spin lies at Γ."]}, "run_times": {"relaxation_and_ground_state": ["The learned potential PET-OMat, first guess at the structure, which DFT may not use (22 atoms): 8 s on 4 vCPUs (Intel Xeon).", "Our DFT code, r²SCAN+U single point, 12 runs (22 atoms): from 8 s (4×4×4 k-mesh, light settings) to 24 s (3×3×3 k-mesh, spin-polarised, light settings) on 4 vCPUs (AMD EPYC), summing to 3.3 min.", "Our DFT code, r²SCAN+U single point, 5 runs (44 atoms, spin-polarised): from 16 s (32 k-points, light settings) to 54 s (108 k-points) on 16 vCPUs (AMD EPYC), summing to 2.5 min.", "Our DFT code, r²SCAN+U search for the lowest filling of the orbitals, 2 runs (22 atoms, 2×2×2 k-mesh, spin-polarised, light settings): 9 to 41 s each on 4 vCPUs (AMD EPYC).", "Our DFT code, r²SCAN+U relaxation (22 atoms, 4×4×4 k-mesh, spin-polarised, 5 steps): 11 s on 16 vCPUs (AMD EPYC).", "Our DFT code, r²SCAN+U single point with band energies, 2 runs (22 atoms, 6×6×6 k-mesh, spin-polarised): 7 s (bands at 12 k-points) and 10 s (bands at 30 k-points) on 16 vCPUs (AMD EPYC).", "Together these used 65 vCPU-minutes."]}}